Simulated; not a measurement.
{"material": "Fm-3m TiN(100) on Fm-3m LaBi(100)", "family": "joints between two conductors", "design": {"substrate": "LaBi", "film": "TiN", "fit": 1}, "method": "One abrupt interface between two stoichiometric slabs in vacuum, at 0 K, with the film strained to the substrate. Indices are on the axes of each space group's standard setting. Each crystal was relaxed beforehand in r²SCAN+rVV10 in VASP. The learned potential PET-MAD ranked its faces and endings, and with D3 chose the arrangement, and but for magnetic metals and some other magnets set the film's thinning and inner displacements and each slab's far face, which DFT holds as they are. r²SCAN+rVV10 in our DFT code (PAW, 480 eV, dipole correction) relaxed up to 6 Å on each side of the interface, and the same atoms of each slab alone, for up to three pairs of endings. The values are those of the pair with the highest work of separation less the cost of its two cuts, which is the potential's less what the bare slabs gain in DFT.", "check_against_measurements": {"summary": "The works were compared with published values for 30 pairs. The 6 pairs of solid elements, whose values rest on estimated surface energies, were 0.27 J/m² off (root mean square), but the 24 of a metal on a carbide, nitride or boride, mostly measured as liquid drops and then raised by 28% (the median by which the solid metals' calculated surface energies exceed their liquids' measured surface tensions), were 1.3 J/m² too high on average, and their differences hardly beat predicting none (1.15 against 1.26 J/m²). The work functions of 41 faces, nearly all of elements, were 0.31 eV off, and 0.11 eV too low on average. Works between other compounds, and the distance, are unchecked. About a fifth of the library was added after this comparison: most of its magnets, ordered alloys and semimetals, every crystal of over 24 atoms, and those with Pr, Nd or a noble gas.", "properties": {"work of separation": {"bar": "missed, with an error in a change of 1.18 J/m², against a bar of 0.45 and 1.44 for predicting no change", "least_change_taken_as_resolved": "1.45 J/m²"}, "contact potential": {"bar": "missed, with an error in a change of 0.41 eV, against a bar of 0.30 and 0.82 for predicting no change", "least_change_taken_as_resolved": "0.45 eV"}}}, "warnings": ["Nothing tests how far the two crystals would react in time, or whether this interface could be grown. Other faces, endings or oxygen contents can give very different values."], "caution": "Some of these results are doubtful; see the notes after them.", "substrate": {"formula": "LaBi", "space_group": "Fm-3m", "lattice_lengths_A": [6.63, 6.63, 6.63], "face": "(100)", "cells_in_the_ending": 1, "outer_planes_before_relaxing": "LaBi, LaBi at 3.3 Å", "on_the_relaxed_bare_face": "each element's outermost atom lies at a depth of 0.0 Å for Bi and 0.2 Å for La", "bare_work_function_eV": 3.84}, "film": {"formula": "TiN", "space_group": "Fm-3m", "lattice_lengths_A": [4.233, 4.233, 4.233], "face": "(100)", "cells_in_the_ending": 1, "outer_planes_before_relaxing": "TiN, TiN at 2.1 Å", "on_the_relaxed_bare_face": "each element's outermost atom lies at a depth of 0.0 Å for N and 0.2 Å for Ti", "note": "The lattice lengths are the unstrained crystal's, and the bare levels the strained film's.", "bare_work_function_eV": 2.83}, "fit": "5 cells of TiN(100) on 2 of LaBi(100), with [031] along [001], in 44.0 Å² and 76 atoms; the film is strained by −0.9% and −0.9% in the plane and +0.5% along its normal", "values": {"work_of_separation_J_per_m2": 0.87, "shortest_distance_across_A": 2.7, "contact_potential_eV": -1.0}, "standard_errors": {"contact_potential_eV": 0.05}, "definitions": {"work_of_separation_J_per_m2": "The energy to part the interface into two relaxed slabs, with the film still strained.", "shortest_distance_across_A": "The shortest distance between an atom of the substrate and one of the film.", "contact_potential_eV": "The film's work function less the substrate's, on the bare faces that join.", "standard_errors": "Rough allowances for tied endings, a field in a slab, charge in r²SCAN's bands or a semimetal's gap on the k-mesh. They aren't statistical, and leave out the method's own error."}, "search": ["the learned potential PET-MAD, with D3's dispersion, relaxed 32 placings, and has a work of separation of 0.90 J/m² for this one", "LaBi ends, before relaxing and in one cell of its face, in LaBi, LaBi at 3.3 Å", "TiN ends, before relaxing and in one cell of its face, in TiN, TiN at 2.1 Å"], "other_endings": [], "bonding": "shortest distance across 2.70 Å (N–La, the film's atom first); contacts within 1.17 times their covalent radii and 0.7 Å of both atoms' shortest: N–La 2.3 per nm² at 2.70 Å, Ti–La 2.3 per nm² at 3.30 Å, Ti–Bi 9.1 per nm² at 3.31–3.36 Å", "structure": {"cell_A": [[4.688, 4.688, 0.0], [-4.688, 4.688, 0.0], [0.0, 0.0, 38.4]], "symbols": "La Bi La Bi La Bi La Bi La Bi La Bi La Bi La Bi Ti N Ti N Ti N Ti N Ti N Ti N Ti N Ti N Ti N Ti N Ti N Ti N Ti N Ti N Ti N Ti N Ti N Ti N Ti N Ti N Ti N Ti N Ti N Ti N Ti N Ti N Ti N Ti N Ti N Ti N", "substrate_atoms": 16, "positions_from_the_learned_potential_A": [[2.34, 2.36, 7.55], [-0.0, 4.7, 7.42], [-0.0, 0.01, 10.7], [2.34, 2.35, 10.76], [2.34, 2.35, 14.04], [0.0, 9.37, 14.08], [0.01, 9.35, 17.29], [2.35, 2.35, 17.35], [-2.35, 2.36, 7.55], [-0.0, 0.02, 7.42], [-0.0, 4.7, 10.7], [-2.35, 2.35, 10.76], [-2.33, 2.34, 14.04], [-0.0, 4.69, 14.04], [0.01, 4.7, 17.33], [-2.33, 2.33, 17.35], [-0.0, 4.76, 30.79], [-0.94, 6.63, 30.98], [-0.94, 6.63, 28.78], [0.0, 4.76, 28.8], [-0.0, 4.76, 26.7], [-0.94, 6.63, 26.67], [-0.94, 6.63, 24.53], [-0.0, 4.76, 24.54], [-0.0, 4.76, 22.36], [-0.94, 6.63, 22.41], [-0.97, 6.66, 20.35], [-0.0, 4.75, 20.08], [2.81, 3.82, 30.79], [1.88, 5.7, 30.98], [1.87, 5.7, 28.78], [2.81, 3.82, 28.8], [2.81, 3.82, 26.7], [1.88, 5.7, 26.67], [1.87, 5.7, 24.53], [2.81, 3.82, 24.58], [2.79, 3.82, 22.46], [1.87, 5.69, 22.41], [1.9, 5.72, 20.35], [2.84, 3.85, 20.33], [-0.94, 1.95, 30.79], [-1.87, 3.82, 30.98], [-1.88, 3.82, 28.78], [-0.94, 1.94, 28.8], [-0.94, 1.95, 26.7], [-1.88, 3.82, 26.67], [-1.88, 3.82, 24.53], [-0.94, 1.95, 24.58], [-0.95, 1.96, 22.46], [-1.88, 3.82, 22.42], [-1.9, 3.79, 20.37], [-0.91, 1.92, 20.34], [-2.81, 5.7, 30.79], [0.94, 2.88, 30.98], [0.94, 2.88, 28.78], [-2.81, 5.7, 28.8], [-2.81, 5.7, 26.7], [0.94, 2.88, 26.67], [0.94, 2.88, 24.53], [-2.81, 5.69, 24.58], [-2.8, 5.7, 22.46], [0.93, 2.88, 22.42], [0.96, 2.86, 20.37], [-2.84, 5.67, 20.34], [0.94, 7.57, 30.79], [0.0, 0.07, 30.98], [-0.0, 0.07, 28.78], [0.94, 7.57, 28.8], [0.94, 7.57, 26.7], [0.0, 0.07, 26.67], [-0.0, 0.07, 24.56], [0.93, 7.57, 24.58], [0.94, 7.55, 22.46], [-0.0, 0.07, 22.49], [-0.0, 0.07, 20.56], [0.9, 7.6, 20.32]], "relaxed_positions_A": [[2.34, 2.36, 7.55], [-0.0, 4.7, 7.42], [-0.0, 0.01, 10.7], [2.34, 2.35, 10.76], [2.34, 2.36, 14.04], [-0.0, 9.39, 14.03], [-0.0, 9.38, 17.24], [2.34, 2.37, 17.37], [-2.35, 2.36, 7.55], [-0.0, 0.02, 7.42], [-0.0, 4.7, 10.7], [-2.35, 2.35, 10.76], [-2.34, 2.36, 14.04], [-0.0, 4.7, 14.04], [-0.0, 4.72, 17.4], [-2.34, 2.36, 17.37], [-0.0, 4.75, 30.79], [-0.94, 6.63, 30.98], [-0.94, 6.62, 28.78], [-0.0, 4.75, 28.8], [-0.0, 4.75, 26.69], [-0.94, 6.62, 26.66], [-0.95, 6.62, 24.53], [-0.0, 4.75, 24.56], [-0.0, 4.75, 22.38], [-0.94, 6.63, 22.41], [-0.96, 6.65, 20.37], [-0.0, 4.75, 20.1], [2.81, 3.81, 30.79], [1.87, 5.69, 30.98], [1.87, 5.69, 28.78], [2.81, 3.81, 28.8], [2.81, 3.81, 26.69], [1.87, 5.69, 26.66], [1.86, 5.69, 24.53], [2.81, 3.81, 24.59], [2.78, 3.81, 22.47], [1.87, 5.68, 22.42], [1.9, 5.71, 20.37], [2.83, 3.84, 20.34], [-0.94, 1.94, 30.79], [-1.88, 3.81, 30.98], [-1.88, 3.81, 28.78], [-0.94, 1.94, 28.8], [-0.94, 1.94, 26.69], [-1.88, 3.81, 26.66], [-1.87, 3.81, 24.53], [-0.94, 1.94, 24.59], [-0.94, 1.96, 22.47], [-1.88, 3.81, 22.42], [-1.91, 3.79, 20.38], [-0.92, 1.92, 20.35], [-2.82, 5.69, 30.79], [0.94, 2.88, 30.98], [0.93, 2.87, 28.78], [-2.82, 5.69, 28.8], [-2.82, 5.69, 26.69], [0.94, 2.87, 26.66], [0.94, 2.88, 24.53], [-2.82, 5.69, 24.59], [-2.79, 5.69, 22.47], [0.93, 2.87, 22.42], [0.96, 2.84, 20.38], [-2.84, 5.66, 20.35], [0.94, 7.56, 30.79], [-0.0, 0.06, 30.98], [-0.0, 0.06, 28.78], [0.94, 7.56, 28.8], [0.93, 7.56, 26.69], [-0.0, 0.06, 26.66], [-0.0, 0.06, 24.55], [0.93, 7.56, 24.59], [0.93, 7.54, 22.46], [-0.0, 0.06, 22.47], [-0.01, 0.06, 20.53], [0.91, 7.58, 20.34]], "largest_force_eV_per_A": 0.025}, "notes_on_the_results": {"warnings": ["LaBi has few states at its Fermi level, which its faces, strain or doping can therefore move, and it's calculated without spin–orbit coupling. On this k-mesh its slab shows a gap of 0.11 eV, within which that level is unsure, and the standard errors allow half of it."]}, "run_times": ["structure search with the learned potential PET-MAD and D3 (76 atoms): 100 s on 16 vCPUs (AMD EPYC).", "r²SCAN+rVV10 relaxation of a slab in our DFT code, 3 runs (16 to 76 atoms): 25 to 182 s each on 16 vCPUs (AMD EPYC).", "r²SCAN+rVV10 single point of a slab in our DFT code (76 atoms): 182 s on 60 vCPUs (AMD EPYC).", "r²SCAN+rVV10 single point of a slab in our DFT code, 2 runs (16 to 60 atoms): 50 to 155 s each on 16 vCPUs (AMD EPYC, Intel Xeon)."]}